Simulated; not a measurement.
{"formula": "Ba4Ag3Te", "space_group": "Pm", "property": "Bader charges", "method": {"name": "r²SCAN, with Bader's analysis of the density", "program": "our DFT code", "known_error": "In our tests on over 100 crystals, our DFT code's and VASP's mean charges of an element differed by 0.01 e in the median, and by about 0.3 e at most, in perchlorates, where our DFT code's match a calculation with all the electrons."}, "notes": ["Sites are numbered by element in the order of the structure's list, and are given only where an element's atoms differ by 0.05 e or more.", "A Bader charge is not an oxidation state: in a salt it's usually smaller, and in an alloy it also counts how the atoms share the space.", "Our own script averages the atoms' charges, and gives any maximum of the density on a bond between two like atoms of a non-metal or metalloid to those atoms.", "Electrons between the atoms, as in an electride, count as an atom's unless the density has a maximum there.", "The values leave out spin–orbit coupling."], "caution": "The crystal's structure or ground state is in some doubt; see the notes after the results.", "structure": {"cell": {"a": 6.693, "b": 5.083, "c": 8.846, "beta": 90.91}, "sites": [["Ba", "1a", 0, 0, 0], ["Ba", "1a", 0.2129, 0, 0.5162], ["Ba", "1b", 0.4908, 0.5, 0.8798], ["Ba", "1b", 0.6938, 0.5, 0.377], ["Ag", "1a", 0.5281, 0, 0.145], ["Ag", "1a", 0.7307, 0, 0.6613], ["Ag", "1b", 0.9571, 0.5, 0.7222], ["Te", "1b", 0.1821, 0.5, 0.2377]], "relaxed_in": "r²SCAN", "starting_structure": "a calculated one from the Open Quantum Materials Database"}, "values": {"mean_charges_e": {"Ba": 1.16, "Ag": -1.08, "Te": -1.41}, "charges_of_unlike_sites_e": {"Ba1": 1.2, "Ba2": 1.17, "Ba3": 1.09, "Ba4": 1.2, "Ag1": -1.06, "Ag2": -1.13, "Ag3": -1.07}, "mean_basin_volumes_Å3": {"Ba": 33.1, "Ag": 39.9, "Te": 49.0}}, "ground_state": {"method": "r²SCAN", "program": "our DFT code", "energy_above_hull_meV_per_atom": 104, "magnetic_order": "ferromagnetic", "kind_of_order_is_decided_in_this_method": false}, "notes_on_the_results": {"notes": ["The remaining notes are on the crystal's structure and ground state.", "The magnetic order is undecided, since no order with opposed spins was tried. DFT often gives a metal weak moments that the real one lacks, so this one's may not be real."]}, "run_times": {"this_property": ["Our DFT code, r²SCAN single point with Bader charges (8 atoms, 280 k-points, spin-polarised): 2.2 min on 16 vCPUs (Intel Xeon)."]}}